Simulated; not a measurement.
{"formula": "Ra4AcMn3O12", "space_group": "R-3m", "property": "orbital make-up of the electronic states", "method": {"name": "r²SCAN+U (U = 1.7 eV on Mn), with Löwdin's projections of the states", "program": "our DFT code", "known_error": "In our tests on eleven compounds of Cr to Ni, VASP's U, which acts on other orbitals than our DFT code's, gave the d states 1 to 9 points more of the valence edge, in one made the lowest empty state another band's, and moved the d states' centre up by up to 0.4 eV and the anion's p down by up to 0.6 in the five where those were compared, while another choice of orbitals often changes a share by 10 to 60% of itself."}, "notes": ["Our DFT code projects the states on free atoms' orbitals, made orthogonal by Löwdin's method, and our own script averages over energy, so counts and shares are approximate.", "A shell's centre is the mean energy of the middle 80% of its filled states, over all its element's atoms, and its marks are the means around their 10% and 90% points. Its count includes its share of the bonds, so a formally empty shell has one too.", "What a shell has below the lowest energy that is counted, as in the 2s bands of N, O and F, is left out, so its count can be short.", "Energies are from the Fermi level, and states are counted down to −12 eV. A shell may have gaps between its marks, so its centre is a mean and needn't be a level. Weight in a distant band can pull a mark far out, and the centre too.", "The U lowers the filled states of the shell that it acts on and raises the empty ones, so these figures depend on its size.", "Densities of states are of both spins, and are converged to about 5%, except beside narrow peaks and in dips. Those at the Fermi level are averaged over about 0.1 eV, so beside a steep edge they take in its tail.", "The rest of the states lies in shells that aren't named, such as most elements' outer s, or in no orbital, as between the atoms. Most metals' empty p shells aren't projected on, so their neighbours' counts and shares take in part of that weight.", "The empty d shell of Ra is projected on for the shares, and not for the counts.", "The d shells of Ra and Ac are wide enough to take in part of the neighbours' states, so their weight in the filled states and at the Fermi level can be too high.", "The f shell of Ac is empty in the free atom, so its count is mixed in from other states, and its weight in the filled states and at the Fermi level depends much on the projection.", "The values leave out spin–orbit coupling.", "The remaining notes are on the crystal's structure and ground state.", "Nearly all the compounds of Ra from which the hull is built are copies of like elements' compounds, so a missing competing phase is likelier than usual.", "r²SCAN+U can choose the wrong magnetic order, or give one to a crystal that really has none."], "caution": "The crystal's structure or ground state is in some doubt; see the notes after the results.", "values": {"filled_shells": {"Mn 3d": {"electrons_per_atom": 4.8, "centre_eV": -3.46, "lower_mark_eV": -5.1, "upper_mark_eV": -0.7}, "Ac 6d": {"electrons_per_atom": 1.3, "centre_eV": -2.62, "lower_mark_eV": -7.3, "upper_mark_eV": -0.8}, "Ac 5f": {"electrons_per_atom": 0.6, "centre_eV": -2.04, "lower_mark_eV": -7.6, "upper_mark_eV": -0.4}, "O 2p": {"electrons_per_atom": 5.1, "centre_eV": -1.93, "lower_mark_eV": -4.2, "upper_mark_eV": -0.4}}, "states_at_the_fermi_level_per_eV_per_atom": 0.47, "mean_states_per_eV_per_atom_in_ranges_from_the_fermi_level": {"−1.5 to 0 eV": 1.06, "−0.3 to 0 eV": 0.98, "0 to 0.3 eV": 0.15, "0 to 1.5 eV": 0.031}, "shares_at_the_fermi_level_percent": {"O 2p": 75, "Mn 3d": 17, "Ra 6d": 2, "Ac 5f": 1, "Ac 6d": 1, "the rest": 4}, "states_at_the_fermi_level_per_eV_per_atom_of_its_element": {"Ra 6d": 0.04, "Mn 3d": 0.54, "Ac 6d": 0.053, "Ac 5f": 0.082, "O 2p": 0.6}}, "structure": {"cell": {"a": 5.96, "c": 30.156}, "sites": [["Ra", "6c", 0, 0, 0.2255], ["Ra", "6c", 0, 0, 0.3683], ["Mn", "3a", 0, 0, 0], ["Mn", "6c", 0, 0, 0.0855], ["Ac", "3b", 0, 0, 0.5], ["O", "18h", 0.1426, 0.8574, 0.9601], ["O", "18h", 0.1523, 0.8477, 0.116]], "relaxed_in": "r²SCAN+U (U = 1.7 eV on Mn)", "starting_structure": "a guess, made by putting other elements into another crystal's structure, with its cell estimated from like compounds, by learned potentials and a fit to DFT's volumes"}, "ground_state": {"method": "r²SCAN+U", "program": "our DFT code", "energy_above_hull_meV_per_atom": 39, "magnetic_order": "ferromagnetic"}, "notes_on_the_results": {"notes": ["Within 1.5 eV of the Fermi level the density of states, per eV and atom and averaged over about 0.1 eV, is highest (1.53) at −0.60 eV. It stays above half of that from −1.28 to −0.08 eV. Within 1.5 eV of the Fermi level it is lowest (0.000) at the upper end of that range.", "The remaining notes are on the crystal's structure and ground state.", "The electrons with a U may settle in several states, and this is the lowest that a search found in this cell.", "The ground state's Fermi level lies about 0.2 eV below a gap of about 2.7 eV, with 1 hole between them for every 20 atoms. A functional without exact exchange, or a high symmetry, can spread out a carrier that the real crystal traps.", "The crystal comes out as a metal with its U, which suits insulators: a U favours moments, and an order of charges or orbitals that would open a gap can be missed."]}, "run_times": {"this_property": ["Our DFT code, r²SCAN+U single point with density of states, 2 runs (20 atoms, 7×7×7 k-mesh, 13×13×13 k-mesh for the density of states, spin-polarised): 4.8 to 6.3 min each on 16 vCPUs (Intel Xeon).", "Of these, the runs added for the analysis of the shells (methods run: r²SCAN+U) used 1.7 vCPU-hours.", "Of these, the runs added for the analysis of the Fermi level (methods run: r²SCAN+U) used 76 vCPU-minutes.", "A calculation may also rest on runs that weren't added for it."]}}